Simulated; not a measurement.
{"material": "TaC on c-BN(110)", "family": "contacts to nitride semiconductors", "design": {"semiconductor": "c-BN", "face": "(110)", "contact": "TaC"}, "name": "TaC on c-BN(110)", "semiconductor": "c-BN", "semiconductor_face": "(110)", "contact": "TaC", "contact_structure": "rock salt", "contact_space_group": "Fm-3m", "spin": "none, so any magnetic order is left out", "terminating_element": null, "segregated_element": null, "method": "Periodic cells of alternating semiconductor and contact, each with two interfaces and its own orientation of the contact, which takes the strain. The learned potential PET-MAD chose each cell's endings and arrangement. Our DFT code then relaxed all but the semiconductor's middle in r²SCAN (PAW, 480 eV). A barrier joins r²SCAN's Fermi level to the bulk's HSE06 band edges through the electrostatic potential in that middle, with spin–orbit coupling in the valence edge. It and the interface energy are means of the cell's two interfaces. The interface energy is against the bulk semiconductor and the strained contact, whose strain energy is the learned potential's, at the chemical potentials given, which are in the middle of any range that is left free, and against the pure element for any added atoms. That with no reservoir has each cell at the potentials that favour it least, of those that the two crystals allow. A relaxation has settled once its forces are under 0.12 eV/Å and the next step promises under 0.03 eV, or once they are under 0.35 eV/Å and two steps have gained under 0.03 eV.", "check_against_measurements": {"summary": "This method failed its comparison with measurements on such contacts. Against published electron barriers of 13 contacts on GaN and AlN, it was 1.16 eV off (root mean square), though studies of n-type and p-type layers differ by more than that among themselves. Within one study, the difference between two contacts was 1.00 eV off, which is worse than the 0.42 eV of predicting none. AlGaN₂, BN, most compounds and interface energies are unchecked. That comparison came before the search was made to favour stoichiometric faces, and a rerun of most of its cases was still worse than predicting none. The calculated gaps of GaN and AlN are 3.15 and 5.61 eV, against a measured 3.43 (Liu et al., MRS Proceedings) and 6.02 (Physical Review B 82, 075208, 2010). So these values are this method's, and aren't known to be a real contact's.", "properties": {}}, "notes": ["with one cell, the barrier is that of the arrangement found, and another search could give a different one", "every interface is clean and at 0 K; the search lets the outer 3 to 4 Å of each crystal mix, which for a reactive metal can take up most or all of the contact, as that may be only 11 Å thick", "the search is short and can miss the lowest arrangement, and the barriers have no image lowering or band bending", "the k-mesh is shifted to leave out the zone's centre, so states at a band's very edge aren't sampled; a negative barrier means that the Fermi level lies in the band, and its size is rough", "VASP supplied the band edges' small steps from the k-mesh to the true extrema, and the spin–orbit shift", "in choosing the cells, any more or less N than a stoichiometric face has was priced at whichever end of the semiconductor's range of chemical potentials favours it least"], "electron_barrier_eV": 3.42, "hole_barrier_eV": 2.37, "hse06_band_gap_eV": 5.78, "interface_energy_J_per_m2": 4.15, "interface_energy_with_no_reservoir_J_per_m2": 4.58, "values_are": "means over the cells", "cells_without_a_result": 0, "barrier_standard_error_eV": 0.27, "barrier_standard_error_is": "from the 0.27 eV by which such a contact's cells usually scatter", "chemical_potentials_against_the_elements_eV": {"B": -1.32, "N": -1.32, "Ta": -0.74, "C": -0.74}, "cells": [{"contact_face": "(110)", "contact_strains_percent": [-0.8, -0.8], "area_angstrom2": 27.7, "formula": "C14B48N48Ta16", "electron_barrier_eV": 3.42, "hole_barrier_eV": 2.37, "interface_energy_J_per_m2": 4.15, "k_mesh": [6, 4, 1], "largest_force_eV_per_angstrom": 0.157, "relaxation_settled": true, "thickest_mixed_layer_angstrom": 0.0, "contact_atoms": 30, "contact_atoms_over_3.6_angstrom_from_the_semiconductors": 20, "structure_from_the_learned_potential": {"lattice_angstrom": [[2.555, 3.613, 0.0], [-5.11, 3.613, 0.0], [1.255, 0.91, 33.715]], "species": ["C", "C", "Ta", "Ta", "Ta", "Ta", "C", "C", "Ta", "Ta", "C", "B", "N", "N", "N", "B", "B", "N", "B", "B", "N", "N", "B", "B", "N", "N", "B", "N", "B", "N", "B", "B", "B", "N", "N", "B", "B", "N", "N", "B", "N", "N", "N", "N", "B", "B", "B", "N", "N", "N", "B", "B", "B", "N", "N", "N", "B", "B", "B", "N", "N", "N", "B", "B", "B", "N", "N", "N", "B", "B", "B", "N", "N", "N", "B", "B", "B", "N", "N", "N", "B", "B", "B", "N", "N", "B", "N", "B", "B", "B", "N", "B", "N", "N", "B", "B", "N", "N", "B", "B", "N", "B", "B", "N", "N", "N", "B", "C", "Ta", "Ta", "C", "C", "Ta", "Ta", "Ta", "Ta", "C", "C", "Ta", "Ta", "C", "C", "Ta", "Ta", "C", "C"], "cartesian_positions_angstrom": [[1.424, 2.975, -14.515], [-1.092, 4.772, -14.478], [-2.391, 2.974, -14.458], [0.161, 1.157, -14.408], [-2.376, 5.634, -12.978], [0.168, 3.911, -12.908], [-1.051, 2.083, -12.845], [-3.713, 3.878, -12.817], [-2.334, 2.991, -11.474], [0.036, 1.002, -11.335], [-1.227, 4.818, -11.236], [-1.286, 5.474, -9.652], [-2.552, 6.391, -9.593], [0.009, 2.596, -9.537], [-2.546, 2.697, -9.449], [1.316, 1.945, -9.444], [-1.279, 1.886, -9.407], [-1.27, 4.514, -8.34], [-0.005, 3.611, -8.326], [0.02, 0.004, -8.299], [1.269, 4.482, -8.282], [-3.8, 4.524, -8.286], [-2.539, 3.636, -8.263], [-1.26, 5.421, -7.026], [-0.005, 2.708, -7.025], [-2.54, 6.327, -7.014], [1.283, 1.818, -7.001], [-2.546, 2.718, -6.99], [-1.28, 1.807, -6.992], [-1.272, 4.51, -5.745], [0.001, 3.611, -5.744], [0.008, -0.002, -5.731], [-2.55, 3.617, -5.727], [-3.829, 4.517, -5.734], [-1.275, 0.894, -5.736], [-1.27, 5.42, -4.464], [1.283, 1.807, -4.459], [-2.548, 6.318, -4.464], [0.004, 2.709, -4.471], [-1.275, 1.808, -4.46], [-2.552, 2.712, -4.465], [-1.278, 4.517, -3.194], [-3.832, 4.517, -3.194], [-1.278, 0.903, -3.194], [-2.555, 3.613, -3.194], [-5.11, 3.613, -3.194], [0.0, 3.613, -3.194], [-2.555, 2.71, -1.916], [-2.555, 6.323, -1.916], [0.0, 2.71, -1.916], [-1.278, 5.42, -1.916], [1.278, 1.807, -1.916], [-1.278, 1.807, -1.916], [-1.278, 4.517, -0.639], [-3.832, 4.517, -0.639], [-1.278, 0.903, -0.639], [-2.555, 3.613, -0.639], [0.0, 0.0, -0.639], [0.0, 3.613, -0.639], [-2.555, 2.71, 0.639], [-2.555, 6.323, 0.639], [0.0, 2.71, 0.639], [-1.278, 5.42, 0.639], [-3.832, 5.42, 0.639], [-1.278, 1.807, 0.639], [-1.278, 4.517, 1.916], [-3.832, 4.517, 1.916], [-1.278, 0.903, 1.916], [-2.555, 3.613, 1.916], [-5.11, 3.613, 1.916], [0.0, 3.613, 1.916], [-2.555, 2.71, 3.194], [-2.555, 6.323, 3.194], [0.0, 2.71, 3.194], [-1.278, 5.42, 3.194], [1.278, 1.807, 3.194], [-1.278, 1.807, 3.194], [-1.276, 0.908, 4.466], [-3.831, 4.513, 4.472], [-1.271, 4.516, 4.468], [-0.001, -0.001, 4.462], [-2.548, 3.613, 4.463], [0.007, 3.613, 4.466], [-2.55, 6.315, 5.739], [-2.545, 2.71, 5.738], [-1.269, 1.81, 5.733], [0.006, 2.706, 5.748], [-1.265, 5.425, 5.733], [1.279, 1.808, 5.742], [-0.0, 0.003, 6.993], [-1.267, 0.909, 6.993], [-2.539, 3.625, 7.004], [-1.26, 4.528, 7.011], [-3.83, 4.513, 7.019], [0.016, 3.618, 7.031], [-1.268, 1.828, 8.263], [-2.52, 2.722, 8.286], [-2.562, 6.291, 8.281], [-1.253, 5.435, 8.292], [1.273, 1.809, 8.322], [0.001, 2.701, 8.336], [-0.003, 0.087, 9.406], [-2.518, 3.758, 9.442], [1.278, 4.503, 9.45], [-3.824, 4.412, 9.538], [-1.28, 4.597, 9.587], [-0.02, 3.668, 9.647], [0.048, 3.014, 11.233], [-3.811, 2.818, 11.33], [-1.069, 1.196, 11.47], [-2.454, 2.079, 12.81], [0.208, 0.284, 12.842], [1.426, 2.114, 12.912], [-1.115, 3.834, 12.971], [-3.687, 2.966, 14.402], [-1.135, 1.178, 14.454], [0.169, 2.973, 14.476], [-2.432, 4.79, 14.512], [1.418, 2.078, 16.079], [-1.131, 3.885, 16.047], [-2.413, 2.078, 16.053], [0.147, 0.265, 16.053], [-1.135, 1.174, 17.648], [-3.689, 2.979, 17.648], [-2.41, 4.782, 17.654], [0.141, 2.981, 17.664]]}, "structure_relaxed_in_r2scan": {"lattice_angstrom": [[2.555, 3.613, 0.0], [-5.11, 3.613, 0.0], [1.274, 0.892, 33.736]], "species": ["C", "C", "Ta", "Ta", "Ta", "Ta", "C", "C", "Ta", "Ta", "C", "B", "N", "N", "N", "B", "B", "N", "B", "B", "N", "N", "B", "B", "N", "N", "B", "N", "B", "N", "B", "B", "B", "N", "N", "B", "B", "N", "N", "B", "N", "N", "N", "N", "B", "B", "B", "N", "N", "N", "B", "B", "B", "N", "N", "N", "B", "B", "B", "N", "N", "N", "B", "B", "B", "N", "N", "N", "B", "B", "B", "N", "N", "N", "B", "B", "B", "N", "N", "N", "B", "B", "B", "N", "N", "B", "N", "B", "B", "B", "N", "B", "N", "N", "B", "B", "N", "N", "B", "B", "N", "B", "B", "N", "N", "N", "B", "C", "Ta", "Ta", "C", "C", "Ta", "Ta", "Ta", "Ta", "C", "C", "Ta", "Ta", "C", "C", "Ta", "Ta", "C", "C"], "cartesian_positions_angstrom": [[1.359, 3.002, -14.492], [-1.172, 4.809, -14.489], [-2.469, 3.009, -14.487], [0.091, 1.197, -14.444], [-2.442, 5.702, -12.972], [0.083, 3.959, -12.917], [-1.122, 2.129, -12.862], [-3.768, 3.924, -12.852], [-2.39, 3.049, -11.478], [-0.017, 0.974, -11.325], [-1.218, 4.826, -11.252], [-1.294, 5.484, -9.66], [-2.558, 6.405, -9.601], [-0.005, 2.567, -9.586], [-2.548, 2.694, -9.464], [1.314, 1.941, -9.467], [-1.296, 1.879, -9.414], [-1.28, 4.513, -8.347], [-0.018, 3.611, -8.327], [0.014, 0.013, -8.314], [1.257, 4.478, -8.292], [-3.807, 4.53, -8.296], [-2.55, 3.639, -8.288], [-1.272, 5.428, -7.043], [-0.01, 2.706, -7.031], [-2.545, 6.333, -7.023], [1.285, 1.821, -7.016], [-2.553, 2.717, -7.005], [-1.289, 1.806, -7.004], [-1.275, 4.522, -5.756], [-0.004, 3.615, -5.749], [0.004, 0.004, -5.746], [-2.553, 3.619, -5.741], [-3.831, 4.525, -5.744], [-1.28, 0.903, -5.741], [-1.276, 5.422, -4.471], [1.278, 1.81, -4.468], [-2.553, 6.326, -4.471], [-0.001, 2.711, -4.472], [-1.278, 1.809, -4.464], [-2.554, 2.713, -4.468], [-1.278, 4.517, -3.194], [-3.832, 4.517, -3.194], [-1.278, 0.903, -3.194], [-2.555, 3.613, -3.194], [-5.11, 3.613, -3.194], [0.0, 3.613, -3.194], [-2.555, 2.71, -1.916], [-2.555, 6.323, -1.916], [0.0, 2.71, -1.916], [-1.278, 5.42, -1.916], [1.278, 1.807, -1.916], [-1.278, 1.807, -1.916], [-1.278, 4.517, -0.639], [-3.832, 4.517, -0.639], [-1.278, 0.903, -0.639], [-2.555, 3.613, -0.639], [0.0, 0.0, -0.639], [0.0, 3.613, -0.639], [-2.555, 2.71, 0.639], [-2.555, 6.323, 0.639], [0.0, 2.71, 0.639], [-1.278, 5.42, 0.639], [-3.832, 5.42, 0.639], [-1.278, 1.807, 0.639], [-1.278, 4.517, 1.916], [-3.832, 4.517, 1.916], [-1.278, 0.903, 1.916], [-2.555, 3.613, 1.916], [-5.11, 3.613, 1.916], [0.0, 3.613, 1.916], [-2.555, 2.71, 3.194], [-2.555, 6.323, 3.194], [0.0, 2.71, 3.194], [-1.278, 5.42, 3.194], [1.278, 1.807, 3.194], [-1.278, 1.807, 3.194], [-1.278, 0.907, 4.468], [-3.837, 4.513, 4.469], [-1.272, 4.515, 4.467], [-0.005, -0.002, 4.467], [-2.554, 3.617, 4.467], [0.004, 3.612, 4.474], [-2.556, 6.316, 5.743], [-2.556, 2.716, 5.741], [-1.277, 1.809, 5.744], [0.004, 2.708, 5.757], [-1.272, 5.418, 5.745], [1.274, 1.801, 5.748], [-0.012, -0.004, 7.003], [-1.276, 0.906, 7.007], [-2.547, 3.624, 7.014], [-1.268, 4.522, 7.023], [-3.842, 4.508, 7.033], [0.005, 3.617, 7.043], [-1.275, 1.833, 8.286], [-2.531, 2.726, 8.299], [-2.572, 6.286, 8.292], [-1.263, 5.432, 8.312], [1.263, 1.804, 8.326], [-0.003, 2.703, 8.349], [-0.02, 0.07, 9.421], [-2.515, 3.754, 9.466], [1.284, 4.503, 9.462], [-3.836, 4.375, 9.587], [-1.279, 4.6, 9.601], [-0.017, 3.676, 9.657], [0.058, 3.016, 11.255], [-3.848, 2.797, 11.321], [-1.123, 1.233, 11.476], [-2.498, 2.107, 12.854], [0.15, 0.312, 12.852], [1.342, 2.149, 12.925], [-1.177, 3.893, 12.966], [-3.75, 2.997, 14.44], [-1.195, 1.19, 14.487], [0.089, 2.994, 14.488], [-2.474, 4.798, 14.485], [1.378, 2.084, 16.054], [-1.191, 3.896, 16.058], [-2.462, 2.091, 16.069], [0.086, 0.29, 16.074], [-1.184, 1.186, 17.688], [-3.746, 2.992, 17.66], [-2.46, 4.799, 17.661], [0.089, 2.994, 17.669]]}}], "notes_on_the_results": {"notes": ["the search could add or remove atoms at the chemical potentials given, as if from a reservoir, and the interface energy includes what that gained; had the two crystals been their only source, with pure elements left over, the same cells would give 4.58 J/m², or less if those elements reacted in turn"]}, "run_times": ["structure search with the learned potential PET-MAD (126 atoms): 785 s on 16 vCPUs (AMD EPYC).", "r²SCAN relaxation in our DFT code (126 atoms): 270 s on 16 vCPUs (AMD EPYC).", "r²SCAN single point in our DFT code (126 atoms): 161 s on 16 vCPUs (AMD EPYC)."]}